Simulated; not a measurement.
{"formula": "BaBiS2F", "space_group": "P4/nmm", "property": "spin–orbit splittings at the band edges", "method": {"name": "r²SCAN with spin–orbit coupling", "program": "dft", "known_error": "In our tests on 11 semiconductors with no atom heavier than tellurium, r²SCAN's split-off energies were typically 5% under the measured ones (in Carrier and Wei, arXiv:cond-mat/0403409), while its gaps are usually too narrow, and its spin splittings have had only one test against measurement (Sakano et al., arXiv:1205.3005)."}, "notes": ["The bands, and so the gap, were made self-consistent with spin–orbit coupling, with no atom moved.", "The crystal has an inversion, which with time reversal keeps every level twofold, so no band's spins are split.", "Coordinates of k are in the reciprocal axes of the conventional cell.", "The remaining notes are on the crystal's structure and ground state.", "The ground state's two gaps alone don't show whether spin–orbit coupling has inverted the bands.", "Without spin–orbit coupling, the gap in r²SCAN+rVV10 of a compound of Pb, Bi or Po can be far wider than the real one, as it is in PbTe and Bi₂Te₃.", "With spin–orbit coupling a gap in r²SCAN+rVV10 is usually too narrow, unless the bands are inverted, so it needn't be nearer the real one than the gap without."], "caution": "Some of these results are doubtful; see the notes after them.", "values": {"r²SCAN_gap_without_the_coupling_eV": 1.09, "r²SCAN_gap_with_the_coupling_eV": 0.6, "valence_top_at": "near k = (0.45, 0, 0)", "conduction_bottom_at": "near k = (0.47, 0, 0)", "valence_spin_splitting_meV": 0, "valence_spin_splitting_coefficient_α_eV_Å": 0, "conduction_spin_splitting_meV": 0, "conduction_spin_splitting_coefficient_α_eV_Å": 0}, "structure": {"origin_choice": 2, "cell": {"a": 4.143, "c": 14.242}, "sites": [["Ba", "2c", 0.25, 0.25, 0.112], ["Bi", "2c", 0.25, 0.25, 0.6244], ["S", "2c", 0.25, 0.25, 0.3909], ["S", "2c", 0.25, 0.25, 0.7979], ["F", "2a", 0.75, 0.25, 0]], "relaxed_in": "r²SCAN+rVV10", "starting_structure": "a calculated one from the Alexandria database"}, "ground_state": {"method": "r²SCAN+rVV10", "program": "dft", "energy_above_hull_meV_per_atom": 26, "magnetic_order": "none"}, "notes_on_the_results": {"notes": ["In so narrow a gap the coupling may have inverted the bands, which this calculation doesn't check.", "Without the coupling, neither edge is a threefold level that lies clear of the other bands, so no split-off energy is given."]}, "run_times": {"this_property": ["r²SCAN single point, 2 runs (10 atoms): 6 s (36 k-points) and 13 s (243 k-points) on 4 vCPUs (AMD EPYC).", "r²SCAN single point with band energies, 6 runs (10 atoms, 36 k-points): from 8 s (bands at 5 k-points) to 12 s (bands at 38 k-points) on 4 vCPUs (AMD EPYC), summing to 60 s.", "r²SCAN+SOC single point with band energies (10 atoms, 36 k-points, with a search for the band edges over many further k-points): 13 s on 16 vCPUs (AMD EPYC).", "Together these used 8.7 vCPU-minutes."]}}